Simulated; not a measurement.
{"formula": "Rh5GeB2", "space_group": "Immm", "property": "optical response and colour of a metal", "method": {"name": "r²SCAN", "program": "dft", "known_error": "In our tests on 21 metals, its reflectance near 633 nm missed the measured one by 4 percentage points in the median, but by 19 to 28 in copper, TiN and AuAl₂, and in an earlier test by 38 in VN."}, "notes": ["The spectrum is that of independent particles, without local fields or spin–orbit coupling. The free electrons' damping isn't calculated, but taken as 0.1 eV. The transitions between bands are smeared by 0.1 eV, and their lifetimes, which would smooth peaks and dips, are left out.", "A reflectance is a flat surface's at normal incidence, and the colour is that of its mirror reflection in daylight. They and ε are means over polarisations. The film is free-standing and has that mean ε, and the sunlight is AM1.5G. The sphere is far smaller than the wavelength, and a value for a range is a mean over photon energy.", "The lowest plasmon is taken as the first energy at which ε₁ rises through zero with an ε₂ under 2, or under 5 if that zero is sharp. The strongest peak of energy loss can lie far higher. Over 8 eV ε₁ often grazes zero, so the plasmon can be many eV wide, and another zero could have counted. Its energy hasn't been tested against measurement."], "values": {"unscreened_plasma_energy_of_free_electrons_eV": 3.47, "least_unscreened_plasma_energy_over_polarisations_eV": 2.85, "polarisation_of_plasmon_and_onset": "along a", "lowest_plasmon_eV": 23.64, "interband_onset_eV": null, "reflectance_percent": {"450 nm": 55, "550 nm": 60, "633 nm": 62, "650 nm": 63}, "permittivity_at_633_nm": {"ε1": -4.5, "ε2": 28}, "interband_ε2": {"0.5 eV": 77, "0.75 eV": 58, "1 eV": 48, "1.25 eV": 38, "1.5 eV": 37, "2 eV": 27, "3 eV": 15, "5 eV": 10}, "plasmonic_quality_−ε1/ε2_at_633_nm": 0.16, "colour_CIELAB": {"L*": 82, "a*": 1, "b*": 4, "C*": 5}, "sunlight_absorbed_by_an_opaque_piece_percent": 38, "daylight_through_a_10_nm_film_percent": 18, "width_of_hyperbolic_range_eV": 0.0, "absorption_of_a_small_sphere_in_water_um2_per_um3": {"400 to 700 nm": 14, "700 to 1350 nm": 3.6}, "mean_interband_ε2_from_800_to_2500_nm": 49}, "structure": {"cell": {"a": 3.15, "b": 5.457, "c": 11.503}, "sites": [["Rh", "2a", 0, 0, 0], ["Rh", "8l", 0, 0.2537, 0.3481], ["Ge", "2d", 0.5, 0, 0.5], ["B", "4i", 0, 0, 0.2006]], "relaxed_in": "r²SCAN", "starting_structure": "a calculated one from the Alexandria database"}, "ground_state": {"method": "r²SCAN", "program": "dft", "energy_above_hull_meV_per_atom": 85, "magnetic_order": "none"}, "notes_on_the_results": {"notes": ["The free electrons' plasma energy is 3.47 eV (4.2 along a, 2.8 along b and 3.3 along c). The plasmon is given for light polarised along a, where the crystal conducts best. That polarisation's ε₁ first rises through zero at 3.01 eV, but with an ε₂ of 12 that is too damped to count as a plasmon. The lowest zero that is sharp, or has little loss, is the plasmon at 23.64 eV.", "For light polarised along a, the ε₂ of the transitions between bands is already over 1 at 0.3 eV, the lowest energy that is looked at, so no onset is given. A clear window, in which it stays under 1 just above the plasmon, is looked for only where the plasmon lies under 5 eV.", "At 633 nm, depending on the polarisation, it reflects 63% along a, 64% along b and 60% along c, a contrast of 4 points.", "The absorption of a small sphere of it in water has no strong, clear peak between 0.5 and 5 eV, but rises to 45 μm² per μm³ by 5 eV. The sphere's plasmon needs ε₁ near −3.5 and a small ε₂.", "From 0.35 eV to 1.77 eV, ε₁ is negative for one polarisation and positive for another, and that is the widest of several such stretches. But to count as hyperbolic it has to be larger in size than ε₂ in both, and no such range is 0.05 eV wide. Within that stretch it comes nearest at 1.28 eV, where ε is −14 + 35i along a, 13 + 39i along b and 17 + 42i along c."]}, "run_times": {"this_property": ["r²SCAN single point with independent-particle optics (8 atoms, 648 k-points, 324-point k-mesh for the optics, 113 bands, k·p interpolation between the k-points): 91 s on 4 vCPUs (Intel Xeon)."]}}